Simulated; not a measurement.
{"material": "amorphous SiO₂/largely crystalline HfO₂ with an oxide layer of Ga", "family": "dipole layers between amorphous silica and largely crystalline hafnia", "design": {"dopant": "Ga", "codopant": null, "share": 50}, "added_cations_1e14_per_cm2": {"Ga": 7.26}, "method": "Learned potentials made this structure. NEP89 quenched the two films, and PET-MAD relaxed them, and then, with every mass set to 25 u, melted the middle of the stack at 5000 K, held it at 3200 K for 4.5 ps, cooled it to 1400 K in 9 ps and then to 100 K, and relaxed it. r²SCAN at 500 eV (PAW, Γ point, dipole correction) then relaxed it for up to 12 steps, towards 0.12 eV/Å. Atoms tagged 0 stayed where the potentials put them, and those tagged 2 moved as one body. The undoped stacks' and crystalline oxides' values were calculated beforehand in the DFT code, with the same PAW files. A threshold shift is the vacuum step of a blank, which is the same stack with a layer of HfO₂, less this stack's.", "check_against_measurements": "This method missed its check: for six elements, differences between mean shifts were 0.32 V off, where 0.25 was allowed and predicting no change gives 0.44. That supports a large change's direction, and not its size. The other quantities are unchecked. No measured shift was compared for Ga.", "limits": "There is no silicon channel, gate metal or fixed charge, and the layer was put at the interface by hand. The potentials have no explicit long-range electrostatics. PET-MAD's energies favour large dipoles more than r²SCAN's do, so it probably exaggerates differences between layers. The slab's free faces can set its gap. The melt's height is fixed by an assumed volume for each oxide, which the added thickness mostly repeats.", "note": "This is one small glass. Its step scatters from glass to glass by 0.6 to 1.2 V, depending on the layer, so only the mean of many is a prediction. A state's shares are as the DFT code divides it among the atoms, and another division would give other shares.", "zero_of_the_shifts": "The blank only adds HfO₂ to HfO₂, which should shift nothing, yet its vacuum step lies 0.26 ± 0.05 V from that of the stack with no layer, for an unknown cause. So the zero of these shifts is unsure by about that much, and those from the blank were mostly more negative than the measured ones.", "threshold_shift_of_all_cells_V": {"mean": 0.137, "standard_error": 0.067, "cells": 128, "mean_from_the_stack_with_no_layer": 0.402}, "r2SCAN": {"vacuum_step_hafnia_less_silica_eV": -1.404, "slab_gap_eV": 3.806, "highest_filled_state_shares": {"O": 0.95, "Si": 0.0, "Hf": 0.01, "Ga": 0.04}, "lowest_empty_state_shares": {"O": 0.56, "Si": 0.01, "Hf": 0.17, "Ga": 0.27}, "threshold_shift_V": 0.438, "largest_force_left_eV_per_angstrom": 0.062, "dopants": {"Ga": {"effective_coordination_number": 3.97, "oxygen_bond_angstrom": 1.864, "share_of_its_oxygens_on_Si": 0.15, "share_of_its_oxygens_on_Hf": 0.77}}, "Si_O_Si_bridges": 45, "oxygens_on_one_Si": 6, "O_O_bonds": 0}, "HSE06_on_that_structure": {"vacuum_step_hafnia_less_silica_eV": -1.459, "slab_gap_eV": 4.972}, "structure_from_the_learned_potentials": {"cell_angstrom": [10.5, 10.5, 29.0], "elements": "O Si Si Si O O O Si O O O O O O O Si O O Si Si O O Si O O Si O O Si O Si O Si O Si O O O Si O O O O O Si Si O O O Si O O O O Si O O Si O O O O O Si O Si O Si Si Si O O O O Hf O O O Hf Hf O Hf O Hf Hf O O Hf O O O O Hf O O O O Hf Hf O O O Hf O O Hf O O O O Hf O Hf Hf O O Hf Hf Hf O O O O O O O O O Hf O O Hf Hf Hf Hf O O O O Hf O O O O Ga Ga Ga O Ga O Ga O O O O O O Ga O O O Ga O Ga", "tags": "00010101100101010011101101110001011110000001000010010101011110101100010112121211111222221212111212222222112122211212121121221211112122121122211111111111111111111111", "positions_angstrom": [[7.743, 0.365, 5.766], [9.655, 6.299, 8.384], [7.18, 1.645, 6.641], [8.344, 6.81, 11.177], [1.966, 5.513, 5.968], [2.792, 3.936, 9.907], [10.245, 7.582, 7.599], [2.314, 9.215, 10.511], [1.71, 0.087, 11.101], [6.762, 8.245, 5.571], [7.498, 1.3, 8.219], [9.712, 10.469, 10.343], [8.402, 5.485, 7.734], [4.221, 9.638, 13.859], [0.429, 5.288, 8.306], [8.675, 0.206, 14.323], [3.124, 0.401, 6.992], [3.268, 7.054, 7.73], [1.653, 7.022, 12.267], [3.203, 4.392, 11.389], [6.857, 6.374, 10.763], [9.973, 4.476, 6.014], [5.333, 6.294, 11.243], [5.153, 7.359, 12.466], [5.882, 6.712, 7.559], [9.968, 5.348, 13.195], [8.538, 8.34, 11.652], [7.19, 10.123, 10.341], [1.796, 0.036, 7.862], [5.55, 1.588, 6.441], [4.544, 6.226, 8.317], [1.358, 7.983, 10.993], [3.195, 3.532, 8.409], [9.312, 6.615, 9.911], [1.114, 2.802, 12.5], [10.032, 9.902, 14.677], [2.7, 3.174, 12.331], [1.057, 1.199, 8.757], [6.973, 10.341, 8.768], [4.412, 6.795, 5.432], [4.245, 4.676, 7.934], [9.366, 8.758, 5.58], [4.045, 2.17, 8.517], [4.763, 4.81, 11.662], [7.913, 9.271, 6.16], [8.308, 4.665, 6.337], [7.144, 5.593, 5.533], [2.264, 9.379, 8.908], [2.327, 5.695, 11.703], [2.872, 6.86, 6.152], [5.365, 10.351, 8.41], [4.517, 6.606, 9.878], [7.734, 9.245, 7.809], [3.771, 9.086, 11.199], [6.051, 6.814, 5.947], [0.39, 2.194, 11.189], [7.751, 3.126, 6.311], [8.503, 9.925, 11.298], [0.278, 4.166, 12.544], [0.374, 6.694, 13.19], [9.56, 4.774, 14.65], [1.903, 3.441, 7.397], [8.645, 5.779, 12.392], [0.908, 4.65, 6.874], [1.084, 2.007, 13.912], [4.034, 8.542, 12.716], [0.64, 10.018, 6.891], [0.274, 8.526, 6.4], [4.538, 0.976, 7.559], [0.555, 0.883, 10.298], [1.712, 7.989, 5.762], [8.852, 1.722, 14.877], [6.085, 3.883, 19.922], [2.19, 5.821, 21.747], [9.854, 2.261, 19.368], [10.163, 2.326, 21.54], [8.062, 2.043, 18.109], [2.191, 9.321, 21.75], [2.388, 4.457, 17.579], [7.246, 3.89, 18.253], [3.585, 4.453, 19.328], [10.044, 9.263, 19.521], [2.887, 2.476, 18.047], [3.656, 9.32, 23.147], [6.321, 0.577, 22.045], [7.436, 2.328, 21.748], [4.908, 5.826, 21.563], [6.321, 7.575, 22.046], [3.992, 4.476, 16.166], [4.951, 0.574, 23.52], [7.347, 10.09, 15.015], [7.767, 4.077, 23.564], [9.969, 5.646, 19.404], [0.734, 3.962, 19.762], [8.824, 0.317, 19.623], [7.433, 9.327, 21.75], [2.479, 0.468, 16.01], [3.656, 2.32, 23.147], [8.913, 2.325, 23.128], [10.206, 7.576, 23.495], [7.765, 0.578, 23.563], [10.162, 5.824, 21.54], [3.655, 5.82, 23.145], [4.908, 9.326, 21.564], [0.862, 7.601, 19.874], [10.169, 2.828, 15.829], [2.508, 7.57, 23.564], [4.754, 8.27, 16.062], [2.508, 4.07, 23.563], [4.952, 7.572, 23.52], [1.077, 0.57, 22.028], [5.98, 0.529, 19.82], [2.031, 7.7, 18.114], [1.076, 4.07, 22.025], [0.832, 0.599, 19.853], [2.508, 0.57, 23.568], [4.464, 2.526, 19.44], [8.913, 5.824, 23.128], [5.064, 6.17, 16.397], [3.497, 7.586, 19.647], [10.207, 4.072, 23.496], [8.749, 3.994, 19.688], [10.204, 0.575, 23.496], [4.952, 4.074, 23.521], [1.916, 8.179, 15.93], [4.909, 2.327, 21.564], [3.506, 0.669, 19.669], [6.029, 7.837, 20.005], [4.571, 9.394, 19.517], [1.615, 3.465, 15.926], [2.191, 2.319, 21.749], [8.505, 5.812, 16.061], [1.076, 7.571, 22.025], [8.912, 9.325, 23.128], [2.037, 0.656, 18.108], [7.435, 5.826, 21.748], [0.864, 5.86, 17.927], [8.852, 7.695, 19.541], [7.766, 7.575, 23.562], [6.321, 4.076, 22.046], [10.162, 9.325, 21.54], [6.596, 4.475, 16.2], [0.538, 9.35, 17.751], [0.249, 1.797, 17.557], [7.317, 0.436, 18.585], [5.23, 3.102, 16.001], [3.295, 9.342, 15.459], [9.564, 7.388, 16.14], [2.637, 2.06, 15.009], [2.695, 7.759, 13.239], [6.514, 8.837, 15.907], [3.256, 6.349, 17.353], [5.587, 2.54, 17.745], [6.882, 7.013, 15.704], [9.203, 4.048, 17.02], [4.431, 2.107, 14.776], [8.463, 0.226, 12.689], [0.188, 8.762, 15.859], [8.178, 5.902, 18.11], [6.821, 9.226, 17.799], [5.723, 6.099, 18.249], [4.498, 6.024, 19.707], [3.209, 9.42, 17.981], [7.227, 7.445, 18.701]]}, "structure_after_r2SCAN": {"cell_angstrom": [10.5, 10.5, 29.0], "elements": "O Si Si Si O O O Si O O O O O O O Si O O Si Si O O Si O O Si O O Si O Si O Si O Si O O O Si O O O O O Si Si O O O Si O O O O Si O O Si O O O O O Si O Si O Si Si Si O O O O Hf O O O Hf Hf O Hf O Hf Hf O O Hf O O O O Hf O O O O Hf Hf O O O Hf O O Hf O O O O Hf O Hf Hf O O Hf Hf Hf O O O O O O O O O Hf O O Hf Hf Hf Hf O O O O Hf O O O O Ga Ga Ga O Ga O Ga O O O O O O Ga O O O Ga O Ga", "tags": "00010101100101010011101101110001011110000001000010010101011110101100010112121211111222221212111212222222112122211212121121221211112122121122211111111111111111111111", "positions_angstrom": [[7.743, 0.365, 5.766], [9.655, 6.299, 8.384], [7.18, 1.645, 6.641], [8.358, 6.848, 11.172], [1.966, 5.513, 5.968], [2.802, 3.949, 9.908], [10.245, 7.582, 7.599], [2.339, 9.229, 10.511], [1.723, 0.096, 11.102], [6.762, 8.245, 5.571], [7.498, 1.3, 8.219], [9.726, 10.467, 10.327], [8.402, 5.485, 7.734], [4.295, 9.675, 13.839], [0.429, 5.288, 8.306], [8.669, 0.29, 14.277], [3.124, 0.401, 6.992], [3.268, 7.054, 7.73], [1.712, 7.046, 12.277], [3.235, 4.401, 11.386], [6.88, 6.384, 10.756], [9.973, 4.476, 6.014], [5.356, 6.296, 11.228], [5.175, 7.371, 12.446], [5.882, 6.712, 7.559], [9.998, 5.397, 13.177], [8.543, 8.378, 11.643], [7.186, 10.14, 10.338], [1.796, 0.036, 7.862], [5.55, 1.588, 6.441], [4.544, 6.226, 8.317], [1.406, 7.986, 10.995], [3.195, 3.532, 8.409], [9.326, 6.626, 9.911], [1.095, 2.855, 12.471], [10.032, 9.991, 14.609], [2.692, 3.199, 12.328], [1.057, 1.199, 8.757], [6.973, 10.341, 8.768], [4.412, 6.795, 5.432], [4.245, 4.676, 7.934], [9.366, 8.758, 5.58], [4.045, 2.17, 8.517], [4.805, 4.801, 11.642], [7.913, 9.271, 6.16], [8.308, 4.665, 6.337], [7.144, 5.593, 5.533], [2.264, 9.379, 8.908], [2.41, 5.727, 11.73], [2.872, 6.86, 6.152], [5.365, 10.351, 8.41], [4.531, 6.614, 9.873], [7.734, 9.245, 7.809], [3.805, 9.12, 11.183], [6.051, 6.814, 5.947], [0.392, 2.201, 11.174], [7.751, 3.126, 6.311], [8.507, 9.959, 11.282], [0.265, 4.227, 12.449], [0.439, 6.713, 13.2], [9.59, 4.821, 14.626], [1.903, 3.441, 7.397], [8.664, 5.859, 12.415], [0.908, 4.65, 6.874], [1.034, 2.102, 13.904], [4.083, 8.58, 12.698], [0.64, 10.018, 6.891], [0.274, 8.526, 6.4], [4.538, 0.976, 7.559], [0.564, 0.884, 10.296], [1.712, 7.989, 5.762], [8.831, 1.8, 14.849], [6.046, 4.009, 19.887], [2.147, 5.955, 21.71], [9.814, 2.383, 19.337], [10.12, 2.46, 21.503], [8.037, 2.167, 18.102], [2.148, 9.456, 21.713], [2.359, 4.57, 17.556], [7.208, 4.02, 18.212], [3.556, 4.572, 19.295], [10.009, 9.382, 19.48], [2.864, 2.591, 18.018], [3.614, 9.454, 23.11], [6.278, 0.711, 22.008], [7.393, 2.462, 21.711], [4.866, 5.96, 21.526], [6.278, 7.709, 22.009], [3.972, 4.571, 16.173], [4.909, 0.708, 23.483], [7.342, 10.168, 14.958], [7.724, 4.211, 23.527], [9.933, 5.778, 19.362], [0.7, 4.089, 19.73], [8.782, 0.431, 19.612], [7.391, 9.461, 21.713], [2.473, 0.57, 15.97], [3.614, 2.454, 23.11], [8.87, 2.459, 23.091], [10.163, 7.71, 23.458], [7.722, 0.712, 23.526], [10.119, 5.958, 21.503], [3.613, 5.954, 23.108], [4.865, 9.46, 21.527], [0.842, 7.759, 19.841], [10.139, 2.923, 15.796], [2.466, 7.704, 23.526], [4.743, 8.382, 16.084], [2.466, 4.204, 23.526], [4.909, 7.706, 23.483], [1.034, 0.704, 21.991], [5.944, 0.652, 19.772], [2.013, 7.815, 18.069], [1.034, 4.204, 21.988], [0.796, 0.714, 19.818], [2.465, 0.704, 23.531], [4.438, 2.638, 19.401], [8.87, 5.958, 23.091], [5.036, 6.274, 16.373], [3.477, 7.697, 19.601], [10.164, 4.206, 23.459], [8.718, 4.136, 19.636], [10.161, 0.709, 23.459], [4.909, 4.208, 23.484], [1.917, 8.299, 15.896], [4.866, 2.461, 21.527], [3.469, 0.79, 19.645], [6.001, 7.967, 19.96], [4.529, 9.517, 19.492], [1.585, 3.566, 15.904], [2.148, 2.453, 21.712], [8.495, 5.906, 16.004], [1.033, 7.705, 21.988], [8.87, 9.459, 23.091], [2.006, 0.778, 18.079], [7.393, 5.96, 21.711], [0.836, 5.988, 17.901], [8.818, 7.808, 19.529], [7.724, 7.709, 23.525], [6.278, 4.21, 22.009], [10.119, 9.459, 21.503], [6.57, 4.588, 16.163], [0.484, 9.46, 17.696], [0.217, 1.909, 17.535], [7.292, 0.554, 18.552], [5.213, 3.212, 15.962], [3.305, 9.445, 15.424], [9.568, 7.471, 16.037], [2.602, 2.177, 14.994], [2.743, 7.815, 13.238], [6.508, 8.925, 15.863], [3.237, 6.462, 17.325], [5.568, 2.647, 17.709], [6.857, 7.102, 15.665], [9.161, 4.146, 16.978], [4.387, 2.235, 14.74], [8.457, 0.302, 12.645], [0.181, 8.862, 15.811], [8.169, 6.043, 18.042], [6.844, 9.341, 17.749], [5.712, 6.191, 18.222], [4.474, 6.137, 19.667], [3.169, 9.545, 17.963], [7.205, 7.573, 18.658]]}, "run_times": ["melt and quench of 2 cells with the learned potential PET-MAD, 64 runs (164 atoms): 2,658 to 6,344 s each on 4 vCPUs (AMD EPYC, Intel Xeon).", "r²SCAN relaxation, 128 runs (164 atoms): 89 to 1,094 s each on 16 vCPUs (AMD EPYC, Intel Xeon).", "HSE06 single point, 4 runs (164 atoms): 358 to 728 s each on 16 vCPUs (AMD EPYC, Intel Xeon)."]}